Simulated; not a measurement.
{"formula": "VS2", "space_group": "P6_3/mmc", "property": "electric field gradients and quadrupole couplings", "method": {"name": "r²SCAN+rVV10", "program": "dft", "known_error": "In our tests on 74 crystals, none a known magnet or with a U, 83 quadrupole couplings lay typically 10% from the measured ones, but small ones can be far off, and in four salts with nearly degenerate d orbitals Fe's Mössbauer splittings were mostly 1.6 to 3 times too large."}, "notes": ["The gradients are for atoms at rest. Vzz is the tensor's principal value of largest size. A coupling is the size of eQVzz/h, for the isotope's tabulated quadrupole moment Q (Stone, IAEA, INDC(NDS)-0833, 2021).", "The gradients are those of the magnetic state, whose order, uneven filling of the orbitals or slight distortion can give a site a gradient or an asymmetry that the structure's symmetry forbids. Where it makes a site's atoms differ, the largest is given. An NQR line leaves out the hyperfine field of that order, which would split it.", "The remaining notes are on the crystal's structure and ground state.", "r²SCAN+rVV10 can choose the wrong magnetic order, or give one to a crystal that really has none."], "caution": "The crystal's structure or ground state is in some doubt; see the notes after the results.", "structure": {"cell": {"a": 3.174, "c": 12.196}, "sites": [["V", "2c", "1/3", "2/3", 0.25], ["S", "4f", "1/3", "2/3", 0.6286]], "relaxed_in": "r²SCAN+rVV10", "starting_structure": "a calculated one from the Alexandria database"}, "values": {"sites": {"V": {"Vzz_1e21_V_per_m2": -5.98, "asymmetry": 0.0, "Vzz_axis": "along c", "isotope": "51V", "quadrupole_coupling_size_MHz": 7.51, "highest_NQR_line_MHz": 1.61}, "S": {"Vzz_1e21_V_per_m2": -5.23, "asymmetry": 0.0, "isotope": "33S", "quadrupole_coupling_size_MHz": 8.78, "highest_NQR_line_MHz": 4.39}}}, "ground_state": {"method": "r²SCAN+rVV10", "program": "dft", "energy_above_hull_meV_per_atom": 14, "magnetic_order": "antiferromagnetic"}, "notes_on_the_results": {"notes": ["By Löwdin's projections, V's d orbitals hold 3.79 electrons, and dxy + dx²−y² − (dxz + dyz)/2 − dz² is −0.11, with z along the axis of Vzz. These counts move charge from anions to cations, so they compare only between sites with like neighbours, and to about 0.03 electron. A positive imbalance makes Vzz more positive, but uneven p orbitals, which aren't counted, often outweigh it.", "The remaining notes are on the crystal's structure and ground state.", "Calculated moments can open a gap as narrow as this crystal's in one that is really a metal, as r²SCAN's do in TaSe₂, though a real gap may also be wider."]}, "run_times": {"this_property": ["r²SCAN+rVV10 single point with electric field gradients (6 atoms, 432 k-points, spin-polarised): 24 s on 4 vCPUs (AMD EPYC).", "r²SCAN+rVV10 single point (6 atoms, 432 k-points, spin-polarised): 29 s on 4 vCPUs (AMD EPYC).", "Together these used 3.5 vCPU-minutes."]}}